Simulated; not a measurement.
{"formula": "Tl2IrBr2F4", "space_group": "C2/m", "property": "orbital make-up of the electronic states", "method": {"name": "r²SCAN+rVV10, with Löwdin's projections of the states", "program": "our DFT code", "known_error": "In our tests on 61 crystals, our DFT code and VASP agreed within 0.05 eV on a centre and 1 point on a share nine times in ten, but another choice of orbitals often changes a share by 10 to 60% of itself, and typically moves a centre by 0.1 eV, or by 0.3 for an early metal's d and 0.7 for a metal's p."}, "notes": ["Our DFT code projects the states on free atoms' orbitals, made orthogonal by Löwdin's method, and our own script averages over energy, so counts and shares are approximate.", "A shell's centre is the mean energy of the middle 80% of its filled states, over all its element's atoms, and its marks are the means around their 10% and 90% points. Its count includes its share of the bonds, so a formally empty shell has one too.", "What a shell has below the lowest energy that is counted, as in the 2s bands of N, O and F, is left out, so its count can be short.", "Energies are from the valence-band top, and states are counted down to −12 eV, or −17 for Tl 6s. A shell may have gaps between its marks, so its centre is a mean and needn't be a level. Weight in a distant band can pull a mark far out, and the centre too.", "The shares of the highest filled and the lowest empty state are means over any states that are degenerate with them. Those within 0.3 eV can differ, since a flatter band nearby can outweigh that state.", "The rest of the states lies in shells that aren't named, such as most elements' outer s, or in no orbital, as between the atoms. Most metals' empty p shells aren't projected on, so their neighbours' counts and shares take in part of that weight.", "These states are calculated without spin–orbit coupling, which would split Br 4p, Ir 5d and Tl 6p.", "The remaining notes are on the crystal's structure and ground state.", "Without a U, the gap in r²SCAN+rVV10 of a compound with moments on an open d shell can be several times too narrow.", "The magnetic orders were compared without spin–orbit coupling, which is strong on Ir, and can change which is lowest.", "r²SCAN+rVV10 can choose the wrong magnetic order, or give one to a crystal that really has none."], "caution": "The crystal's structure or ground state is in some doubt; see the notes after the results.", "values": {"filled_shells": {"Tl 6s": {"electrons_per_atom": 1.9, "centre_eV": -3.54, "lower_mark_eV": -6.0, "upper_mark_eV": -1.0}, "Tl 6p": {"electrons_per_atom": 0.5, "centre_eV": -3.44, "lower_mark_eV": -6.2, "upper_mark_eV": -0.9}, "Ir 5d": {"electrons_per_atom": 6.7, "centre_eV": -3.37, "lower_mark_eV": -6.9, "upper_mark_eV": -0.4}, "Br 4p": {"electrons_per_atom": 5.2, "centre_eV": -2.53, "lower_mark_eV": -5.2, "upper_mark_eV": -0.8}, "F 2p": {"electrons_per_atom": 5.5, "centre_eV": -4.69, "lower_mark_eV": -6.8, "upper_mark_eV": -2.4}}, "shares_within_0.3_eV_of_the_valence_band_top_percent": {"Ir 5d": 43, "Br 4p": 33, "F 2p": 14, "Tl 6s": 8, "Tl 6p": 2, "the rest": 1}, "shares_within_0.3_eV_of_the_conduction_band_bottom_percent": {"Ir 5d": 69, "F 2p": 27, "Tl 6p": 1, "Br 4p": 1, "Tl 6s": 1, "the rest": 1}, "shares_of_the_highest_filled_state_percent": {"Ir 5d": 39, "Br 4p": 36, "F 2p": 14, "Tl 6s": 11, "the rest": 1}, "shares_of_the_lowest_empty_state_percent": {"Ir 5d": 70, "F 2p": 24, "Tl 6p": 3, "Br 4p": 1, "the rest": 1}, "other_spins_edge_below_the_valence_band_top_eV": 0.15, "other_spins_edge_above_the_conduction_band_bottom_eV": 0.95, "top_and_bottom_have_opposite_spins": false}, "structure": {"cell": {"a": 11.644, "b": 6.371, "c": 5.015, "beta": 91.93}, "sites": [["Tl", "4i", 0.3707, 0, 0.2901], ["Ir", "2a", 0, 0, 0], ["Br", "4i", 0.1878, 0, 0.78], ["F", "8j", 0.0589, 0.2229, 0.2291]], "relaxed_in": "r²SCAN+rVV10", "starting_structure": "a calculated one from the Alexandria database"}, "ground_state": {"method": "r²SCAN+rVV10", "program": "our DFT code", "energy_above_hull_meV_per_atom": 44, "magnetic_order": "ferromagnetic", "kind_of_order_is_decided_in_this_method": false}, "notes_on_the_results": {"notes": ["The remaining notes are on the crystal's structure and ground state.", "The magnetic order is undecided, since the lowest states are too close to rank with confidence.", "The gap depends on the order: in r²SCAN+rVV10 and on the same k-points, another state, with opposed spins and no net moment, has a gap that is 0.10 eV wider."]}, "run_times": {"this_property": ["Our DFT code, r²SCAN+rVV10 single point with density of states (9 atoms, 6×6×6 k-mesh, 1,100-point k-mesh for the density of states, spin-polarised): 67 s on 16 vCPUs (Intel Xeon)."]}}